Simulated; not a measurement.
{"formula": "Zn3PCl3", "space_group": "Pm", "property": "effective masses", "method": {"name": "r²SCAN+rVV10 without spin–orbit coupling or phonons, as the bare bands' conductivity masses, averaged over each edge's carriers at 300 K", "program": "The DFT code and BoltzTraP2 26.3.1", "known_error": "In our tests against HSE06 with spin–orbit coupling, r²SCAN's mean masses were 8% off for the electrons of 12 semiconductors and 13% off for the holes of nine, which were mostly too light."}, "notes": ["A carrier's mass is the harmonic mean over directions.", "The distance to the next band is the least at one k-point, among the states within 0.1 eV of the edge.", "The remaining notes are on the crystal's structure and ground state.", "The gap in r²SCAN+rVV10 is typically 20 to 30% too narrow, by our tests."], "caution": "The crystal's structure or ground state is in some doubt; see the notes after the results.", "structure": {"cell": {"a": 6.364, "b": 3.927, "c": 6.586, "beta": 88.13}, "sites": [["Zn", "1a", 0, 0, 0], ["Zn", "1a", 0.5054, 0, 0.7334], ["Zn", "1b", 0.0517, 0.5, 0.5551], ["P", "1a", 0.155, 0, 0.6868], ["Cl", "1a", 0.6425, 0, 0.0517], ["Cl", "1b", 0.1031, 0.5, 0.1896], ["Cl", "1b", 0.6628, 0.5, 0.5694]], "relaxed_in": "r²SCAN+rVV10", "starting_structure": "a calculated one, made by putting other elements into a structure from the Materials Project or the Crystallography Open Database and relaxing it with the learned potential PET-OMat"}, "values": {"electron_mass_mₑ": 0.32, "electron_masses_by_direction_mₑ": {"at 18° from [101]": 0.31, "along b": 0.33, "at 16° from [10−1]": 0.34}, "electron_density_of_states_mass_mₑ": 0.31, "effective_density_of_conduction_states_at_300_K_per_cm3": 4.4e+18, "conduction_bottom_at": "Γ", "distance_to_the_next_conduction_band_eV": 0.62, "hole_mass_mₑ": 0.47, "hole_masses_by_direction_mₑ": {"along b": 0.17, "at 11° from c": 2.7, "at 11° from the normal to the bc plane": 3.1}, "hole_density_of_states_mass_mₑ": 1.0, "effective_density_of_valence_states_at_300_K_per_cm3": 2.7e+19, "valence_top_at": "Γ", "distance_to_the_next_valence_band_eV": 0.76}, "ground_state": {"method": "r²SCAN+rVV10", "program": "dft", "energy_above_hull_meV_per_atom": 3, "magnetic_order": "none"}, "notes_on_the_results": {"notes": ["The remaining notes are on the crystal's structure and ground state.", "Learned potentials relaxed some other structures of this formula and put them higher, and DFT didn't calculate them, so one may still be lower."]}, "run_times": {"this_property": ["r²SCAN+rVV10 single point with band energies (7 atoms, 54 k-points, bands at 95 k-points): 23 s on 4 vCPUs (Intel Xeon).", "r²SCAN+rVV10 single point with band energies, 4 runs (7 atoms, 54 k-points): from 9 s (bands at 320 k-points) to 12 s (bands at 253 k-points) on 16 vCPUs (Intel Xeon), summing to 42 s.", "BoltzTraP2, band interpolation and Boltzmann transport (7 atoms, 2 bands, 506 irreducible k-points): 6 s on 4 vCPUs (AMD EPYC).", "Together these used 13 vCPU-minutes."]}}